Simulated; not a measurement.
{"material": "amorphous Sc₂O₃", "defect": "Y in place of Sc", "method": "These results are calculated by density functional theory, in the hybrid HSE06 unless a key names another functional. The film is modelled by 6 periodic cells, with no surface, which were chosen from 11 for a low energy and a wide gap. First the learned potential PET-MAD-S 1.6 quenched them from the melt at about 300 K/ps, with springs to keep hot anions from pairing. r²SCAN then aged each by keeping whichever of over 100 local disturbances lowered it, and r²SCAN+rVV10 relaxed it to zero stress. Plain r²SCAN then relaxed its atoms once more. Each site is a random Sc atom of a cell. The film only relaxes about the defect, and isn't melted or annealed with it, so an impurity that was there during growth may be bonded otherwise. Our plane-wave PAW DFT code relaxed each charge at fixed volume and spin, first in r²SCAN (500 eV) from distorted starts and from the neighbouring charges' structures, and then in HSE06 (450 eV) from the best of those, at Γ. Spin–orbit coupling and zero-point motion are left out. Charged cells have Kumagai and Oba's correction, and vertical levels that of Gake et al., both in our own code, with the film's dielectric constants from perturbation theory in r²SCAN, at Γ in one to three of its cells.", "known_error": "In our tests, mostly on vacancies, H and main-group guests in oxides and nitrides, a site's thermodynamic level in HSE06 moved by 0.05 eV in VASP at the same structures (root mean square), by 0.2 in a cell four times as large, and by 0.2 with 60% more starts, which moved a mean of six sites by 0.1. Most hardly moved, and a few by 1 eV or more. Those starts moved HSE06's vertical levels by 0.4 eV, and formation energies in both HSE06 and r²SCAN by 0.2, apart from two sites in Si₃N₄. Where we compared them, HSE06's gaps of such cells lay from about 1.5 eV under measured ones (SiO₂ and AlN) to about 1 over (Nb₂O₅), so whether a level near an edge is in a real film's gap isn't settled.", "check_against_measurements": "In HSE06, eleven vertical levels in amorphous oxides were 0.9 eV from measured absorption, photoemission and detrapping energies (root mean square), which misses our bar of 0.6, though an absorption also has the attraction that these leave out. The error in a change was 1.2 eV, against 2.1 for predicting none. HSE06's thermodynamic levels in two silicate glasses failed against redox potentials in melts: under 80% of pairs were in order, and changes were worse than predicting none. A melt compensates each charge and these cells don't, and the errors follow the defect's charge, by about 1 eV for each unit.", "definitions": "A level is the Fermi level at which two relaxed charges are equal in energy, whatever barrier lies between them. A vertical level keeps the atoms of its first charge, and has no attraction between electron and hole. Each method's edges are its own highest filled and lowest empty levels of the same cell with nothing added. They can be tail states, and they and the film's own traps can lie on the miscoordinated atoms that a fast quench leaves. U is the level at which a charge gains an electron less that at which it loses one. It is given only at sites where every carrier is on or beside the defect, and the spin on the Y changes in both steps with no bond between anions made or broken, so its mean needn't be the difference of the mean levels. A carrier counts as spread if under about half of it lies in a sphere of 15 atoms' volume. So small a cell can't hold a shallow, hydrogen-like state. A state with no unpaired electron is spin-restricted. Each method has its own state of each charge, which is the lowest that it found, except that one with a spread carrier has to be 0.7 eV lower to count, and one with a carrier trapped elsewhere 0.5 eV. Charges that weren't tried can be lower, as the film itself can trap further carriers. A bond is any contact within 0.45 Å of the covalent radii's sum that no third atom bridges at over 80°. Formation energies have the Fermi level at the method's own valence edge, and exchange atoms with hcp Y and hcp Sc. They leave out what the glass itself gained, where undoing the defect shows a gain. If the Y held all the change, its formal valence would be the charge plus 3. An atom's spin or share is that in its Voronoi cell.", "charges_tried": ["+1", "0", "−1"], "site": "5 of 6", "place_angstrom": [2.1, 6.3, 7.84], "bonds_of_the_Sc_that_was_there_in_r2scan": "O at 1.95, O at 2.03, O at 2.03, O at 2.05, O at 2.10 Å", "the_host_cells_atoms_by_number_of_bonds_in_r2scan": {"O": {"3": 8, "4": 53, "5": 2}, "Sc": {"5": 11, "6": 26, "7": 5}}, "structure_before_relaxing_made_from_the_r2scan_host": {"lattice_angstrom": [[10.518, -0.123, 0.108], [-0.118, 10.982, 0.083], [0.105, 0.084, 10.846]], "positions_angstrom": {"O1": [6.5, -0.03, 3.46], "O2": [6.84, 2.67, 5.05], "O3": [3.23, 4.29, 2.77], "O4": [3.95, -0.95, 3.33], "O5": [5.04, 7.86, 0.3], "O6": [5.99, 0.11, 6.39], "O7": [1.18, 1.28, 5.27], "O8": [9.23, 2.09, 10.16], "O9": [8.89, 8.97, 6.63], "O10": [5.4, 5.91, -1.46], "O11": [10.9, 10.58, 10.19], "O12": [6.25, -0.32, 0.74], "O13": [9.0, -0.37, 1.39], "O14": [6.27, 8.39, 5.98], "O15": [8.16, 3.49, 7.5], "O16": [5.26, 9.25, 8.31], "O17": [3.16, 1.71, 8.37], "O18": [5.86, 2.42, 2.44], "O19": [6.55, 3.13, 10.33], "O20": [8.63, 0.66, 7.03], "O21": [10.67, 5.75, 2.15], "O22": [0.53, 10.8, 7.45], "O23": [5.48, 3.18, 7.77], "O24": [0.5, 2.74, 8.07], "O25": [7.52, 6.22, 3.82], "O26": [0.6, 2.98, 2.21], "O27": [2.74, 4.35, 7.74], "O28": [1.46, 2.12, 10.8], "O29": [7.48, 7.95, 8.78], "O30": [11.72, 0.1, 1.99], "O31": [9.42, 0.78, 4.06], "O32": [5.35, 4.83, 4.64], "O33": [3.49, 9.95, 0.95], "O34": [5.79, 8.33, 3.07], "O35": [3.35, 1.62, 3.09], "O36": [3.02, 10.1, 9.26], "O37": [5.55, 5.5, 1.45], "O38": [8.7, 8.67, 3.5], "O39": [9.23, 3.96, 4.58], "O40": [8.34, 5.58, 9.3], "O41": [8.46, 2.61, 1.83], "O42": [0.13, 5.57, 7.64], "O43": [3.38, 10.1, 5.92], "O44": [1.27, 3.91, 5.24], "O45": [11.55, 6.57, 4.77], "O46": [8.19, 5.34, 1.13], "O47": [3.52, 7.18, 3.81], "O48": [-0.1, 8.02, 9.47], "O49": [8.73, 6.26, 6.18], "O50": [6.28, 5.56, 6.9], "O51": [2.6, 6.85, 1.38], "O52": [7.87, 8.06, 0.92], "O53": [2.52, 6.78, 9.68], "O54": [5.7, 11.73, 9.17], "O55": [8.25, 10.55, 9.48], "O56": [1.39, 8.05, 7.1], "O57": [3.48, 4.03, 10.62], "O58": [3.83, 2.79, 5.69], "O59": [3.76, 6.68, 6.73], "O60": [0.93, 9.63, 4.45], "O61": [-0.04, 8.36, 1.3], "O62": [3.76, 12.43, 0.53], "O63": [0.44, 4.79, 10.35], "Sc64": [4.93, 9.73, 10.27], "Sc65": [2.27, 8.16, 5.33], "Sc66": [4.77, 0.51, 2.03], "Sc67": [1.0, 6.9, 11.03], "Sc68": [4.08, 6.03, 10.86], "Sc69": [-0.15, 9.83, 2.69], "Sc70": [2.46, 0.13, 4.19], "Sc71": [1.27, 9.39, 8.56], "Sc72": [10.0, 0.84, 8.66], "Sc73": [1.88, 3.52, 9.44], "Sc74": [7.03, 6.83, 10.56], "Sc75": [2.06, 2.59, 6.62], "Sc76": [2.07, 5.88, 3.12], "Sc77": [4.53, 3.13, 3.89], "Sc78": [4.14, 10.96, 7.67], "Sc79": [3.9, 8.4, 2.1], "Sc80": [8.91, 6.89, 2.31], "Sc81": [9.2, 7.08, 8.05], "Sc82": [5.51, 6.31, 3.33], "Sc83": [9.27, 9.21, -0.13], "Sc84": [7.44, 4.71, 5.33], "Sc85": [7.19, 9.55, 2.24], "Sc86": [7.39, 1.07, 10.39], "Sc87": [6.74, 4.52, 8.58], "Sc88": [9.63, 4.0, 8.81], "Sc89": [10.09, -0.31, 5.8], "Sc90": [7.99, 7.82, 5.19], "Sc91": [4.67, 2.43, 9.55], "Sc92": [5.48, 7.33, 7.62], "Sc93": [4.44, 4.57, 6.56], "Sc94": [2.24, 11.23, 10.89], "Sc95": [7.3, 9.84, 7.71], "Sc96": [10.63, 2.53, 4.25], "Sc97": [6.94, 1.9, 6.86], "Sc98": [2.62, 2.8, 1.51], "Sc99": [7.62, 1.66, 3.51], "Sc100": [6.74, 3.82, 1.28], "Sc101": [9.84, 4.16, 1.33], "Sc102": [5.27, 9.84, 4.9], "Sc103": [-0.06, 5.33, 5.59], "Sc104": [-0.33, 1.41, 0.99], "Y105": [2.1, 6.3, 7.84]}}, "gap_in_hse06_ev": 5.32, "gap_in_r2scan_ev": 4.04, "levels": [{"charges": "+1/0", "above_valence_edge_in_hse06_ev": 0.98, "below_conduction_edge_in_hse06_ev": 4.34, "above_valence_edge_in_r2scan_ev": 0.29, "notes_on_hse06": ["Here a carrier lies mainly on the film's atoms beyond the defect's first neighbours at charge +1, in a trap that the film has anyway or that the defect made."]}, {"charges": "0/−1", "above_valence_edge_in_hse06_ev": 4.95, "below_conduction_edge_in_hse06_ev": 0.37, "above_valence_edge_in_r2scan_ev": 3.99, "notes_on_hse06": ["Here a carrier lies mainly on the film's atoms beyond the defect's first neighbours at charge −1, in a trap that the film has anyway or that the defect made."]}], "states_in_hse06": [{"charge": "+1", "unpaired_electrons": 1, "carriers": "some trapped elsewhere in the film", "lowest_of_the_charges_tried_at_fermi_levels": "below 0.98 eV", "formation_energy_in_r2scan_ev": 0.49, "correction_included_in_hse06_ev": 0.15, "bonds_of_the_added_Y": "O at 2.08, O at 2.14, O at 2.14, O at 2.21, O at 2.21 Å", "atoms_with_most_spin": [{"atom": "O17", "spin": 0.8, "from_the_added_atom_angstrom": 4.8, "bonds": "Sc at 2.18, Sc at 2.26, Sc at 2.37, Sc at 2.58 Å"}, {"atom": "O36", "spin": 0.14, "from_the_added_atom_angstrom": 4.3, "bonds": "Sc at 2.05, Sc at 2.10, Sc at 2.13, Sc at 2.26 Å"}], "other_minima": [{"uncorrected_energy_over_this_in_hse06_ev": 0.65, "unpaired_electrons": 1, "carriers": "on or beside the defect"}], "unpaired_electrons_tried_in_either_method": [1], "starts": {"HSE06": 4, "r²SCAN": 9}, "largest_force_ev_per_angstrom": 0.019, "relaxed_positions_of_atoms_that_moved_over_0.15_angstrom": {"O15": [8.15, 3.37, 7.64], "O36": [3.01, 10.34, 9.21], "O53": [2.59, 6.9, 9.8], "O56": [1.53, 8.21, 7.06], "O59": [3.88, 6.55, 6.76], "Sc78": [4.23, 10.86, 7.58]}}, {"charge": "0", "unpaired_electrons": 0, "lowest_of_the_charges_tried_at_fermi_levels": "above 0.98 eV and below 4.95 eV", "formation_energy_in_r2scan_ev": 0.79, "bonds_of_the_added_Y": "O at 2.07, O at 2.15, O at 2.15, O at 2.17, O at 2.20 Å", "unpaired_electrons_tried_in_either_method": [0], "starts": {"HSE06": 1, "r²SCAN": 8}, "largest_force_ev_per_angstrom": 0.025, "relaxed_positions_of_atoms_that_moved_over_0.15_angstrom": {"O53": [2.57, 6.89, 9.81], "O56": [1.45, 8.2, 7.04]}}, {"charge": "−1", "unpaired_electrons": 1, "carriers": "some trapped elsewhere in the film", "lowest_of_the_charges_tried_at_fermi_levels": "above 4.95 eV", "formation_energy_in_r2scan_ev": 4.78, "correction_included_in_hse06_ev": 0.02, "bonds_of_the_added_Y": "O at 2.07, O at 2.15, O at 2.15, O at 2.17, O at 2.22 Å", "atoms_with_most_spin": [{"atom": "Sc82", "spin": 0.31, "from_the_added_atom_angstrom": 5.8, "bonds": "O at 2.02, O at 2.07, O at 2.13, O at 2.13, O at 2.28 Å"}, {"atom": "Sc79", "spin": 0.29, "from_the_added_atom_angstrom": 5.8, "bonds": "O at 2.03, O at 2.12, O at 2.12, O at 2.13, O at 2.18, O at 2.26 Å"}], "unpaired_electrons_tried_in_either_method": [1], "starts": {"HSE06": 2, "r²SCAN": 9}, "largest_force_ev_per_angstrom": 0.021, "relaxed_positions_of_atoms_that_moved_over_0.15_angstrom": {"O37": [5.71, 5.47, 1.31], "O53": [2.58, 6.96, 9.83]}}]}